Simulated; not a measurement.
{"formula": "Ag3SbS3", "space_group": "R3c", "property": "piezoelectric response", "method": {"name": "r²SCAN+rVV10, from the Berry phases and stresses of strained cells, the Born charges and the vibrations at Γ, at 0 K, with the response to a field in r²SCAN", "program": "dft", "known_error": "In our tests of r²SCAN on three crystals like wurtzite, d₃₃ was 2 to 20% from the measured one, and a soft crystal's coefficients, or those whose electrons' and atoms' parts largely cancel, can be much further off."}, "notes": ["The coefficients are the independent ones of one domain, in Voigt's notation, with x along a and y in the plane of a and b. e is for a held strain, and d for a free crystal. Both change sign in the inverted crystal.", "The values leave out spin–orbit coupling.", "The remaining notes are on the crystal's structure and ground state.", "A real form can lie above another if it is made at high pressure or temperature. DFT can also misrank two forms, as r²SCAN puts rutile above anatase, and hcp Co above bcc.", "r²SCAN+rVV10 puts Cu's and Ag's filled d levels too high, so such a compound's gap is typically 0.6 to 1.1 eV too narrow, and can close."], "caution": "Some of these results are doubtful; see the notes after them.", "values": {"largest_longitudinal_e_C_per_m2": null, "largest_longitudinal_d_pC_per_N": null, "largest_shear_d_pC_per_N": null, "size_of_hydrostatic_d_pC_per_N": null, "largest_longitudinal_g_mV_m_per_N": null, "largest_thickness_coupling_k2_percent": null, "largest_shear_thickness_coupling_k2_percent": null, "largest_clamped_film_e31f_C_per_m2": null, "largest_harvesting_figure_GPa": null, "e_C_per_m2": null, "d_pC_per_N": null}, "structure": {"cell": {"a": 10.848, "c": 9.029}, "sites": [["Ag", "18b", 0.0858, 0.3784, 0], ["Sb", "6a", 0, 0, 0.5259], ["S", "18b", 0.1004, 0.2253, 0.6674]], "relaxed_in": "r²SCAN+rVV10", "starting_structure": "a calculated one from the Materials Project"}, "ground_state": {"method": "r²SCAN+rVV10", "program": "dft", "energy_above_hull_meV_per_atom": 15, "magnetic_order": "none"}, "notes_on_the_results": {"notes": ["The numbers that follow are only as calculated, and are too unsure to count as results. A small error in the forces would change the coefficients e by more than a quarter, mostly through the vibration at 15 cm⁻¹. That vibration's kinetic energy is 87% Ag.", "Piezoelectric stress coefficients, with x along a and y in the plane of a and b: e₁₅ = −0.42, e₂₂ = 0.75, e₃₁ = 0.20 and e₃₃ = 0.44 C/m². Strain coefficients, for a free crystal, as calculated but too unsure to count: d₁₅ = −392, d₂₂ = 211, d₃₁ = −6.7 and d₃₃ = 23.0 pC/N.", "Elastic constants, with the atoms free and no field: C₁₁ = 48.6, C₁₂ = 32.2, C₁₃ = 32.2, C₃₃ = 37.7, C₄₄ = 8.5 and C₁₄ = −6.9 GPa.", "The longitudinal e is largest in size along (x, y, z) = (0.00, −0.98, 0.22), at −0.82 C/m². Of that, +0.24 comes from the electrons with the atoms held, and −1.06 from the atoms' shifts, to which the vibration at 15 cm⁻¹ (87% Ag, by kinetic energy) gives −0.97.", "The coupling k² of a plate's longitudinal thickness vibration is too unsure to count as a result, since a strain or a vibration is so soft that a small error in its stiffness would change it by more than a quarter. A shear thickness vibration's k² is too unsure to count as a result, since a small error in the forces would change it by more than a quarter.", "A clamped film's transverse coefficient e₃₁,f is too unsure to count as a result, since a small error in the forces would change it by more than a quarter.", "The strain coefficients d are too unsure to count one by one, since together they would change by more than a quarter with C₁₁, C₂₂, … C₆₆ each 1 GPa stiffer and the vibrations stiffer by their likely error. Most of that change comes from the vibrations, the lowest of which is at 15 cm⁻¹. So stiffened, the largest longitudinal d would be 23.2 pC/N, a plate's largest voltage coefficient g would be 179 mV m/N and the largest shear coefficient would be 43.0 pC/N. The hydrostatic coefficient, which is the polarisation that an equal pressure on all sides gives, is less sensitive, and is 9.6 pC/N in size. For a field along the polar axis, in whichever sense gives the larger result, the least of the three principal strain coefficients is −6.7 pC/N.", "Those oversensitive figures came out as follows: the longitudinal k² 7.9%, the shear k² 69.1%, e₃₁,f 2.43 C/m², e₃₁,f²/ε 18.3 GPa, the largest longitudinal d 295.2 pC/N, a plate's largest g 547.3 mV m/N and the largest shear coefficient 575.7 pC/N.", "The lowest vibration at Γ, at 15 cm⁻¹, is too near zero to tell whether the crystal would distort.", "The remaining notes are on the crystal's structure and ground state.", "The crystal's relaxation moved far from the starting structure.", "The crystal lies 15 meV per atom above another structure of this formula, a measured one (COD 9009268) in space group P2_1/c."]}, "run_times": {"this_property": ["r²SCAN+rVV10 finite-difference Γ-point phonons with their ground state (14 atoms, 54 k-points): 82 s on 16 vCPUs (AMD EPYC).", "r²SCAN DFPT permittivity and Born charges with their ground state (14 atoms, 54 k-points, further k-points of its own for the field's response): 31 s on 16 vCPUs (AMD EPYC).", "r²SCAN+rVV10 single point with Berry-phase polarisation (14 atoms, 5×5×5 k-mesh): 35 s on 4 vCPUs (Intel Xeon).", "r²SCAN+rVV10 single point with Berry-phase polarisation, 4 runs (14 atoms, 5×5×5 k-mesh): 9 to 17 s each on 16 vCPUs (AMD EPYC), summing to 56 s.", "Together these used 47 vCPU-minutes."]}}